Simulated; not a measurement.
{"formula": "LaPtGa2Al", "space_group": "Imm2", "property": "surface energy and work function", "of": {"face": "(1 1 2)", "terminations": ["Pt, with LaGaAl at 0.72 Å beneath it as cut", "Ga, with LaGaAl at 0.52 Å beneath it as cut"]}, "method": {"name": "r²SCAN on a slab", "program": "dft", "known_error": "In our r²SCAN tests, work functions were 0.2 eV too low on average and up to 0.7 (37 faces of 16 crystals), and five elements' mean surface energies within 21% of measurement; compounds' are untested."}, "notes": ["The surface stress is rough: in our test on one face of a metal, it went from 0.8 to 1.9 N/m with the mesh and the thickness.", "The cut breaks 10.6 La–Ga (3.21 to 3.51 Å), 7.9 Ga–Al (2.72 to 3.06 Å), 5.3 La–Al (3.38 to 3.51 Å), 5.3 La–Pt (3.41 Å), 2.6 Ga–Ga (2.68 Å), 2.6 Pt–Al (2.48 Å) and 2.6 Pt–Ga (2.52 Å) bonds per nm², for the two new faces together.", "The slab's two sides differ, so its energy and stress are their means, and any pair of numbers is in the order of the terminations.", "The slab is bare and stoichiometric. A learned potential (PET-OMat) chose its cut and starting positions, from which r²SCAN relaxed it, with its middle held. A reconstruction may have been missed, and no other thickness was tried.", "The values leave out spin–orbit coupling."], "structure": {"cell": {"a": 4.287, "b": 4.359, "c": 10.728}, "sites": [["La", "2a", 0, 0, 0], ["Pt", "2a", 0, 0, 0.3589], ["Ga", "2a", 0, 0, 0.5919], ["Ga", "2b", 0, 0.5, 0.2413], ["Al", "2b", 0, 0.5, 0.7434]], "relaxed_in": "r²SCAN", "starting_structure": "a calculated one from the Alexandria database", "slab": {"atoms": 30, "thickness_A": 15.9, "surface_cell": {"a": 6.11, "b": 6.17, "gamma": 90.5}}}, "values": {"mean_surface_energy_J_per_m2": 1.19, "work_function_eV": [3.9, 3.96], "mean_tensile_surface_stress_averaged_over_directions_N_per_m": 1.1, "outer_atoms_move_out_from_slab_middle_A": [{"Pt": -0.49}, {"Ga": -0.12}]}, "ground_state": {"method": "r²SCAN", "program": "dft", "energy_above_hull_meV_per_atom": 20, "magnetic_order": "none"}, "run_times": {"this_property": ["The learned potential PET-OMat, first guess at the structure, which DFT may not use (5 atoms): 9 s on 4 vCPUs (Intel Xeon).", "The learned potential PET-OMat, screening and relaxations of candidate slabs, 3 runs (at most 112 atoms): from 31 s (1 face) to 1.7 min (12 faces) on 16 vCPUs, summing to 3.1 min.", "r²SCAN relaxation in a fixed cell, 5 runs (cell with vacuum): from 25 s (20 atoms, 81 k-points, 5 steps) to 98 s (30 atoms, 36 k-points, 6 steps) on 16 vCPUs, summing to 4.6 min.", "r²SCAN single point, 8 runs: from 19 s (5 atoms, 2,873 k-points) to 1.9 min (40 atoms, 63 k-points, cell with vacuum) on 16 vCPUs, summing to 7.4 min.", "r²SCAN single point, 2 runs (5 atoms): 34 s (13×13×13 k-mesh) and 1.9 min (2,025 k-points) on 4 vCPUs (Intel Xeon).", "Together these used 4.2 vCPU-hours.", "These runs were for 5 cuts of its faces together."]}}